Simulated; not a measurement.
{"formula": "La2PtCu3Ge4", "space_group": "P-4m2", "property": "optical response and colour of a metal", "method": {"name": "r²SCAN", "program": "dft", "known_error": "In our tests on 21 metals, its reflectance near 633 nm missed the measured one by 4 percentage points in the median, but by 19 to 28 in copper, TiN and AuAl₂, and in an earlier test by 38 in VN."}, "notes": ["The spectrum is that of independent particles, without local fields or spin–orbit coupling. The free electrons' damping isn't calculated, but taken as 0.1 eV. The transitions between bands are smeared by 0.1 eV, and their lifetimes, which would smooth peaks and dips, are left out.", "A reflectance is a flat surface's at normal incidence, and the colour is that of its mirror reflection in daylight. They and ε are means over polarisations. The film is free-standing and has that mean ε, and the sunlight is AM1.5G. The sphere is far smaller than the wavelength, and a value for a range is a mean over photon energy. The dip is the lowest clear local minimum from 390 to 750 nm, and its place is only rough.", "r²SCAN puts the filled d bands of Cu too high, so any transitions from them begin too low, in a true metal by some tenths of an eV. r²SCAN misplaces the f levels of La, so the transitions from or to them are unreliable.", "The lowest plasmon is taken as the first energy at which ε₁ rises through zero with an ε₂ under 2, or under 5 if that zero is sharp. The strongest peak of energy loss can lie far higher. Over 8 eV ε₁ often grazes zero, so the plasmon can be many eV wide, and another zero could have counted. Its energy hasn't been tested against measurement."], "structure": {"cell": {"a": 4.292, "c": 10.023}, "sites": [["La", "2g", 0, 0.5, 0.2519], ["Pt", "1a", 0, 0, 0], ["Cu", "1b", 0.5, 0.5, 0], ["Cu", "2g", 0, 0.5, 0.6242], ["Ge", "1c", 0.5, 0.5, 0.5], ["Ge", "1d", 0, 0, 0.5], ["Ge", "2g", 0, 0.5, 0.8681]], "relaxed_in": "r²SCAN", "starting_structure": "a calculated one from the Alexandria database"}, "values": {"unscreened_plasma_energy_of_free_electrons_eV": 4.26, "least_unscreened_plasma_energy_over_polarisations_eV": 3.51, "polarisation_of_plasmon_and_onset": "across c", "lowest_plasmon_eV": 14.7, "interband_onset_eV": null, "reflectance_percent": {"450 nm": 49, "550 nm": 52, "633 nm": 49, "650 nm": 49}, "permittivity_at_633_nm": {"ε1": 0.45, "ε2": 16}, "dip_in_reflectance": {"wavelength_nm": 620, "reflectance_percent": 49}, "interband_ε2": {"0.5 eV": 79, "0.75 eV": 39, "1 eV": 27, "1.25 eV": 20, "1.5 eV": 19, "2 eV": 16, "3 eV": 11, "5 eV": 7.7}, "colour_CIELAB": {"L*": 77, "a*": -4, "b*": 3, "C*": 5}, "sunlight_absorbed_by_an_opaque_piece_percent": 41, "daylight_through_a_10_nm_film_percent": 26, "width_of_hyperbolic_range_eV": 0.0, "absorption_of_a_small_sphere_in_water_um2_per_um3": {"400 to 700 nm": 18, "700 to 1350 nm": 6.8}, "mean_interband_ε2_from_800_to_2500_nm": 32}, "ground_state": {"method": "r²SCAN", "program": "dft", "energy_above_hull_meV_per_atom": 45, "magnetic_order": "none"}, "notes_on_the_results": {"notes": ["The free electrons' plasma energy is 4.26 eV (4.6 across c and 3.5 along c). The plasmon is given for light polarised across c, where the crystal conducts best. That polarisation's ε₁ first rises through zero at 2.01 eV, but with an ε₂ of 18 that is too damped to count as a plasmon. The lowest zero that is sharp, or has little loss, is the plasmon at 14.70 eV.", "For light polarised across c, the ε₂ of the transitions between bands is already over 1 at 0.3 eV, the lowest energy that is looked at, so no onset is given. A clear window, in which it stays under 1 just above the plasmon, is looked for only where the plasmon lies under 5 eV.", "At 633 nm, by axis, ε is −0.51 + 17i across c and 2.4 + 13i along c. Depending on the polarisation, it reflects 52% across c and 43% along c, a contrast of 9 points.", "The absorption of a small sphere of it in water has no strong, clear peak between 0.5 and 5 eV, but rises to 62 μm² per μm³ by 5 eV. The sphere's plasmon needs ε₁ near −3.5 and a small ε₂.", "From 2.09 eV to 4.47 eV, ε₁ is negative for one polarisation and positive for another, and that is the widest of several such stretches. But to count as hyperbolic it has to be larger in size than ε₂ in both, and no such range is 0.05 eV wide. Within that stretch it comes nearest at 2.29 eV, where ε is −4.0 + 19i across c and 2.7 + 13i along c."]}, "run_times": {"this_property": ["r²SCAN single point with independent-particle optics (10 atoms, 294 k-points, 147-point k-mesh for the optics, 162 bands, k·p interpolation between the k-points): 2.1 min on 4 vCPUs (AMD EPYC)."]}}